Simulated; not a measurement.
{"formula": "ZrPd6Si4", "space_group": "P-6m2", "property": "electric field gradients and quadrupole couplings", "method": {"name": "r²SCAN", "program": "our DFT code", "known_error": "In our tests on 74 crystals, 83 quadrupole couplings of various elements lay typically 10% from the measured ones, and within 25% four times in five, though small ones can be far off."}, "notes": ["The gradients are for atoms at rest. Vzz is the tensor's principal value of largest size. A coupling is the size of eQVzz/h, for the isotope's tabulated quadrupole moment Q (Stone, IAEA, INDC(NDS)-0833, 2021). A site's number counts its element's sites in the structure's order."], "caution": "Some of these results are doubtful; see the notes after them.", "structure": {"cell": {"a": 7.123, "c": 3.735}, "sites": [["Zr", "1a", 0, 0, 0], ["Pd", "3j", 0.5345, 0.4655, 0], ["Pd", "3k", 0.1955, 0.8045, 0.5], ["Si", "1c", "1/3", "2/3", 0], ["Si", "3k", 0.8127, 0.1873, 0.5]], "relaxed_in": "r²SCAN", "starting_structure": "a calculated one from the Alexandria database"}, "values": {"sites": {"Zr": {"Vzz_1e21_V_per_m2": -6.2, "asymmetry": 0.0, "isotope": "91Zr", "quadrupole_coupling_size_MHz": 26.4, "highest_NQR_line_MHz": 7.92}, "Pd1": {"Vzz_1e21_V_per_m2": 4.27, "asymmetry": 0.13, "Vzz_axis": "along c", "isotope": "105Pd", "quadrupole_coupling_size_MHz": 68.1, "highest_NQR_line_MHz": 20.4}, "Pd2": {"Vzz_1e21_V_per_m2": 3.35, "asymmetry": 0.72, "Vzz_axis": "at right angles to c", "isotope": "105Pd", "quadrupole_coupling_size_MHz": 53.4, "highest_NQR_line_MHz": 14.8}, "Si1": {"Vzz_1e21_V_per_m2": -0.73, "asymmetry": 0.0}, "Si2": {"Vzz_1e21_V_per_m2": 2.9, "asymmetry": 0.54}}}, "ground_state": {"method": "r²SCAN", "program": "our DFT code", "energy_above_hull_meV_per_atom": 33, "magnetic_order": "none"}, "notes_on_the_results": {"notes": ["By Löwdin's projections, Pd1's d orbitals hold 9.25 electrons, and dxy + dx²−y² − (dxz + dyz)/2 − dz² is +0.07, with z along the axis of Vzz; Pd2's d orbitals hold 9.27 electrons, and dxy + dx²−y² − (dxz + dyz)/2 − dz² is +0.04, with z along the axis of Vzz. These counts move charge from anions to cations, so they compare only between sites with like neighbours, and to about 0.03 electron. A positive imbalance makes Vzz more positive, but uneven p orbitals, which aren't counted, often outweigh it.", "The gradient at Pd1 and Pd2 is what is left of large parts that cancel. In our repeats of gradients over 0.3 × 10²¹ V/m² that passed our other checks, our DFT code's and VASP's sizes differed by over a quarter at 3 of 36 sites of Pd and 12 of 55 of Pt.", "At Zr, Si1 and Si2, a coarser mesh of k-points may change the gradient by up to a quarter, or by 0.04 × 10²¹ V/m² where it is small."]}, "run_times": {"this_property": ["Our DFT code, r²SCAN single point with electric field gradients, 2 runs (11 atoms): 23 s (637 k-points) and 33 s (1,377 k-points) on 4 vCPUs (AMD EPYC).", "Our DFT code, r²SCAN single point (11 atoms, 637 k-points): 32 s on 4 vCPUs (AMD EPYC).", "Together these used 5.9 vCPU-minutes."]}}